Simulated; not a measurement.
{"series": "the step H in the N vacancy → the vacancy + H on a nearby anion, in a cell of charge +2, at the N vacancy of Al₀.₂₅Ga₀.₇₅N in a stack of Si₃N₄ on the polar faces of Al₀.₂₅Ga₀.₇₅N, by its depth at interface 1, the metal face, (0001), of Al₀.₂₅Ga₀.₇₅N under Si₃N₄", "what_changes": "its depth, and with it the local bonds and strain, which differ from site to site", "about": "These values are gathered from the members' own records, and the series may have further members that aren't given here. A pair of members is compared in the methods that have both. The methods disagree on it if two put it in opposite orders, each by more than any stated margin, and it's otherwise too close to tell if one is within that margin. Signs are counted likewise. A percentage is null where the mean size is within the margin. Agreement between methods doesn't show that they're right.", "quantities": [{"quantity": "the barrier from the start, in eV", "methods_and_checks": ["Plane-wave PAW DFT, with waves that fade out about a cutoff of 510 eV and end at 561, the one k-point (¼, ¼, ¼) and 0.01 eV of Gaussian smearing. A learned potential proposed each route, and r²SCAN and HSE06 each relaxed its ends and its elastic band, unless a member's note says otherwise. The other hybrids are single points on HSE06's path, and the other functionals on r²SCAN's. Each member has its own lowest route, so the partner atoms can differ, as well as what the series changes. A route has a start and an end. Each is this route's own local minimum, with the reactants or the products side by side, and their lowest form can lie well under it. Against 10 measured activation energies of H₂'s reaction with dangling bonds and of the H's loss, with zero-point terms, HSE06 was 0.35 eV off on average (16% of their size). That missed our marks, but beat predicting no change between like cases. The others' mean misses were: HISS 0.36 eV (17%), r²SCAN 0.39 eV (18%). At the Si and Ge of a channel, its barriers counted from H₂ in the gas were on average 0.33 eV too low (21%), and its energies to free an H atom 0.48 eV too high (18%). Some of the measured barriers count from H₂ dissolved in the oxide, which could move that first error by 0.1 eV (6%) either way. Those are all in Si, SiGe, SiC or SiO₂, and no other material's, passivant's or step's energy was checked."], "members": [{"member": "at a depth of 1.4 Å (N133, which was bonded to four Ga)", "note": "In r²SCAN another route's end, with the products placed otherwise, lies 0.17 eV under this one's, so the barrier from there is that much higher.", "HSE06": 2.33, "HISS": 2.61, "r²SCAN": 2.25}, {"member": "at a depth of 3.9 Å (N104, which was bonded to four Ga)", "note": "In r²SCAN another route's end, with the products placed otherwise, lies 0.38 eV under this one's, so the barrier from there is that much higher.", "HSE06": 2.26, "HISS": 2.55, "r²SCAN": 2.2}, {"member": "at a depth of 6.4 Å (N63, which was bonded to two Al and two Ga)", "HSE06": 2.26, "HISS": 2.52, "r²SCAN": 2.23}], "agreement": {"margin": 0.05, "all methods": {"on_each_member's_sign": {"agree": 3, "disagree": 0}, "on_each_pair's_order": {"agree": 0, "disagree": 0, "too_close_to_tell": 3}}, "HISS against HSE06": {"on_each_member's_sign": {"agree": 3, "disagree": 0}, "on_each_pair's_order": {"agree": 2, "disagree": 0, "too_close_to_tell": 1}, "mean_difference": 0.277, "mean_absolute_difference_as_percent_of_the_mean_size": 12.1, "mean_absolute_difference_in_changes_between_members_as_percent_of_their_mean_size": null}, "r²SCAN against HSE06": {"on_each_member's_sign": {"agree": 3, "disagree": 0}, "on_each_pair's_order": {"agree": 0, "disagree": 0, "too_close_to_tell": 3}, "mean_difference": -0.0567, "mean_absolute_difference_as_percent_of_the_mean_size": 2.5, "mean_absolute_difference_in_changes_between_members_as_percent_of_their_mean_size": null}}}, {"quantity": "the reverse barrier, in eV", "methods_and_checks": ["Plane-wave PAW DFT, with waves that fade out about a cutoff of 510 eV and end at 561, the one k-point (¼, ¼, ¼) and 0.01 eV of Gaussian smearing. A learned potential proposed each route, and r²SCAN and HSE06 each relaxed its ends and its elastic band, unless a member's note says otherwise. The other hybrids are single points on HSE06's path, and the other functionals on r²SCAN's. Each member has its own lowest route, so the partner atoms can differ, as well as what the series changes. A route has a start and an end. Each is this route's own local minimum, with the reactants or the products side by side, and their lowest form can lie well under it. Against 10 measured activation energies of H₂'s reaction with dangling bonds and of the H's loss, with zero-point terms, HSE06 was 0.35 eV off on average (16% of their size). That missed our marks, but beat predicting no change between like cases. The others' mean misses were: HISS 0.36 eV (17%), r²SCAN 0.39 eV (18%). At the Si and Ge of a channel, its barriers counted from H₂ in the gas were on average 0.33 eV too low (21%), and its energies to free an H atom 0.48 eV too high (18%). Some of the measured barriers count from H₂ dissolved in the oxide, which could move that first error by 0.1 eV (6%) either way. Those are all in Si, SiGe, SiC or SiO₂, and no other material's, passivant's or step's energy was checked."], "members": [{"member": "at a depth of 1.4 Å (N133, which was bonded to four Ga)", "note": "In r²SCAN another route's end, with the products placed otherwise, lies 0.17 eV under this one's, so the barrier from there is that much higher.", "HSE06": 1.22, "HISS": 1.39, "r²SCAN": 1.12}, {"member": "at a depth of 3.9 Å (N104, which was bonded to four Ga)", "note": "In r²SCAN another route's end, with the products placed otherwise, lies 0.38 eV under this one's, so the barrier from there is that much higher.", "HSE06": 0.87, "HISS": 0.98, "r²SCAN": 0.76}, {"member": "at a depth of 6.4 Å (N63, which was bonded to two Al and two Ga)", "HSE06": 1.95, "HISS": 2.14, "r²SCAN": 1.79}], "agreement": {"margin": 0.05, "all methods": {"on_each_member's_sign": {"agree": 3, "disagree": 0}, "on_each_pair's_order": {"agree": 3, "disagree": 0}}, "HISS against HSE06": {"on_each_member's_sign": {"agree": 3, "disagree": 0}, "on_each_pair's_order": {"agree": 3, "disagree": 0}, "mean_difference": 0.157, "mean_absolute_difference_as_percent_of_the_mean_size": 11.6, "mean_absolute_difference_in_changes_between_members_as_percent_of_their_mean_size": 7.4}, "r²SCAN against HSE06": {"on_each_member's_sign": {"agree": 3, "disagree": 0}, "on_each_pair's_order": {"agree": 3, "disagree": 0}, "mean_difference": -0.123, "mean_absolute_difference_as_percent_of_the_mean_size": 9.2, "mean_absolute_difference_in_changes_between_members_as_percent_of_their_mean_size": 5.6}}}, {"quantity": "the reaction energy, in eV", "methods_and_checks": ["Plane-wave PAW DFT, with waves that fade out about a cutoff of 510 eV and end at 561, the one k-point (¼, ¼, ¼) and 0.01 eV of Gaussian smearing. A learned potential proposed each route, and r²SCAN and HSE06 each relaxed its ends and its elastic band, unless a member's note says otherwise. The other hybrids are single points on HSE06's path, and the other functionals on r²SCAN's. Each member has its own lowest route, so the partner atoms can differ, as well as what the series changes. A route has a start and an end. Each is this route's own local minimum, with the reactants or the products side by side, and their lowest form can lie well under it. Against 10 measured activation energies of H₂'s reaction with dangling bonds and of the H's loss, with zero-point terms, HSE06 was 0.35 eV off on average (16% of their size). That missed our marks, but beat predicting no change between like cases. The others' mean misses were: HISS 0.36 eV (17%), r²SCAN 0.39 eV (18%). At the Si and Ge of a channel, its barriers counted from H₂ in the gas were on average 0.33 eV too low (21%), and its energies to free an H atom 0.48 eV too high (18%). Some of the measured barriers count from H₂ dissolved in the oxide, which could move that first error by 0.1 eV (6%) either way. Those are all in Si, SiGe, SiC or SiO₂, and no other material's, passivant's or step's energy was checked."], "members": [{"member": "at a depth of 1.4 Å (N133, which was bonded to four Ga)", "note": "In r²SCAN another route's end, with the products placed otherwise, lies 0.17 eV under this one's, so the barrier from there is that much higher.", "HSE06": 1.12, "HISS": 1.22, "r²SCAN": 1.13}, {"member": "at a depth of 3.9 Å (N104, which was bonded to four Ga)", "note": "In r²SCAN another route's end, with the products placed otherwise, lies 0.38 eV under this one's, so the barrier from there is that much higher.", "HSE06": 1.39, "HISS": 1.57, "r²SCAN": 1.44}, {"member": "at a depth of 6.4 Å (N63, which was bonded to two Al and two Ga)", "HSE06": 0.31, "HISS": 0.38, "r²SCAN": 0.43}], "agreement": {"margin": 0.05, "all methods": {"on_each_member's_sign": {"agree": 3, "disagree": 0}, "on_each_pair's_order": {"agree": 3, "disagree": 0}}, "HISS against HSE06": {"on_each_member's_sign": {"agree": 3, "disagree": 0}, "on_each_pair's_order": {"agree": 3, "disagree": 0}, "mean_difference": 0.117, "mean_absolute_difference_as_percent_of_the_mean_size": 12.4, "mean_absolute_difference_in_changes_between_members_as_percent_of_their_mean_size": 10.2}, "r²SCAN against HSE06": {"on_each_member's_sign": {"agree": 3, "disagree": 0}, "on_each_pair's_order": {"agree": 3, "disagree": 0}, "mean_difference": 0.06, "mean_absolute_difference_as_percent_of_the_mean_size": 6.4, "mean_absolute_difference_in_changes_between_members_as_percent_of_their_mean_size": 10.2}}}]}